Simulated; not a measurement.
{"formula": "Y5MgZn4", "space_group": "P4/mmm", "property": "electric field gradients and quadrupole couplings", "method": {"name": "r²SCAN", "program": "dft", "known_error": "In our tests on 74 crystals, 83 quadrupole couplings of various elements lay typically 10% from the measured ones, and within 25% four times in five, though small ones can be far off."}, "notes": ["The gradients are for atoms at rest. Vzz is the tensor's principal value of largest size. A coupling is the size of eQVzz/h, for the isotope's tabulated quadrupole moment Q (Stone, IAEA, INDC(NDS)-0833, 2021). A site's number counts its element's sites in the structure's order."], "caution": "Some of these results are doubtful; see the notes after them.", "values": {"sites": {"Y1": {"Vzz_1e21_V_per_m2": 0.81, "asymmetry": 0.0}, "Y2": {"Vzz_1e21_V_per_m2": 0.36, "asymmetry": 0.0}, "Y3": {"Vzz_1e21_V_per_m2": -0.36, "asymmetry": 0.0}, "Mg": {"Vzz_1e21_V_per_m2": -0.2, "asymmetry": 0.0, "isotope": "25Mg", "quadrupole_coupling_size_MHz": 0.983, "highest_NQR_line_MHz": 0.295}, "Zn1": {"Vzz_1e21_V_per_m2": -0.07, "asymmetry": 0.0, "Vzz_axis": "along c", "isotope": "67Zn", "quadrupole_coupling_size_MHz": 0.199, "highest_NQR_line_MHz": 0.06}, "Zn2": {"Vzz_1e21_V_per_m2": -0.02}}}, "structure": {"cell": {"a": 3.579, "c": 18.472}, "sites": [["Y", "1a", 0, 0, 0], ["Y", "2g", 0, 0, 0.1917], ["Y", "2g", 0, 0, 0.3818], ["Mg", "1d", 0.5, 0.5, 0.5], ["Zn", "2h", 0.5, 0.5, 0.0961], ["Zn", "2h", 0.5, 0.5, 0.2897]], "relaxed_in": "r²SCAN", "starting_structure": "a calculated one from the Alexandria database"}, "ground_state": {"method": "r²SCAN", "program": "dft", "energy_above_hull_meV_per_atom": 0, "magnetic_order": "none"}, "notes_on_the_results": {"notes": ["At Zn1, a coarser mesh of k-points changes the gradient by 24%.", "At Zn2, a coarser mesh of k-points changes the gradient by 31%.", "At Y1, Y2, Y3 and Mg, a coarser mesh of k-points may change the gradient by up to a quarter, or by 0.04 × 10²¹ V/m² where it is small.", "At Zn2 the asymmetry comes out as 0.00, with Vzz along c, and 67Zn's coupling and highest NQR line as 0.066 and 0.02 MHz. Only Vzz is given as a value, and it shows only that the gradient is near zero, since in a metal so small a one may be mostly the k-mesh's noise."]}, "run_times": {"this_property": ["r²SCAN single point with electric field gradients (10 atoms, 1,734 k-points): 17 s on 16 vCPUs (AMD EPYC).", "r²SCAN single point with electric field gradients (10 atoms, 784 k-points): 40 s on 4 vCPUs (AMD EPYC).", "Together these used 7.2 vCPU-minutes."]}}